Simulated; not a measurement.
{"formula": "Li5Rh3O8", "space_group": "P-1", "property": "electric field gradients and quadrupole couplings", "method": {"name": "r²SCAN", "program": "dft", "known_error": "In our tests on 74 crystals, none a known magnet or with a U, 83 quadrupole couplings lay typically 10% from the measured ones, but small ones can be far off, and in four salts with nearly degenerate d orbitals Fe's Mössbauer splittings were mostly 1.6 to 3 times too large."}, "notes": ["The gradients are for atoms at rest. Vzz is the tensor's principal value of largest size. A coupling is the size of eQVzz/h, for the isotope's tabulated quadrupole moment Q (Stone, IAEA, INDC(NDS)-0833, 2021). A site's number counts its element's sites in the structure's order.", "The gradients are those of the magnetic state, whose order, uneven filling of the orbitals or slight distortion can give a site a gradient or an asymmetry that the structure's symmetry forbids. Where it makes a site's atoms differ, the largest is given. An NQR line leaves out the hyperfine field of that order, which would split it.", "The remaining notes are on the crystal's structure and ground state.", "r²SCAN can choose the wrong magnetic order, or give one to a crystal that really has none."], "caution": "The crystal's structure or ground state is in some doubt; see the notes after the results.", "structure": {"cell": {"a": 5.047, "b": 5.116, "c": 5.984, "alpha": 89.84, "beta": 72.53, "gamma": 80.18}, "sites": [["Li", "1a", 0, 0, 0], ["Li", "2i", 0.4957, 0.2388, 0.8826], ["Li", "2i", 0.4962, 0.76, 0.6326], ["Rh", "1b", 0, 0, 0.5], ["Rh", "2i", 0.0003, 0.5002, 0.2452], ["O", "2i", 0.2307, 0.1342, 0.6802], ["O", "2i", 0.2354, 0.607, 0.9399], ["O", "2i", 0.2341, 0.1325, 0.2016], ["O", "2i", 0.2324, 0.6248, 0.4415]], "relaxed_in": "r²SCAN", "starting_structure": "a guess, made by putting other elements into another crystal's structure, and relaxing or resizing it with learned potentials"}, "values": {"sites": {"Li1": {"Vzz_1e21_V_per_m2": 0.029, "asymmetry": 0.78, "Vzz_axis": "at 78° to its shortest bond (to O)", "isotope": "7Li", "quadrupole_coupling_size_MHz": 0.028, "highest_NQR_line_MHz": 0.015}, "Li2": {"Vzz_1e21_V_per_m2": -0.09, "asymmetry": 0.65, "Vzz_axis": "at 14° to its shortest bond (to O)", "isotope": "7Li", "quadrupole_coupling_size_MHz": 0.087, "highest_NQR_line_MHz": 0.046}, "Li3": {"Vzz_1e21_V_per_m2": 0.062, "asymmetry": 0.72, "Vzz_axis": "at 62° to its shortest bond (to O)", "isotope": "7Li", "quadrupole_coupling_size_MHz": 0.06, "highest_NQR_line_MHz": 0.032}, "Rh1": {"Vzz_1e21_V_per_m2": -6.25, "asymmetry": 0.21}, "Rh2": {"Vzz_1e21_V_per_m2": -3.79, "asymmetry": 0.63}, "O1": {"Vzz_1e21_V_per_m2": -6.9, "asymmetry": 0.56, "isotope": "17O", "quadrupole_coupling_size_MHz": 4.27, "highest_NQR_line_MHz": 1.21}, "O2": {"Vzz_1e21_V_per_m2": -7.32, "asymmetry": 0.5, "isotope": "17O", "quadrupole_coupling_size_MHz": 4.53, "highest_NQR_line_MHz": 1.3}, "O3": {"Vzz_1e21_V_per_m2": -7.13, "asymmetry": 0.49, "isotope": "17O", "quadrupole_coupling_size_MHz": 4.41, "highest_NQR_line_MHz": 1.27}, "O4": {"Vzz_1e21_V_per_m2": -3.33, "asymmetry": 0.37, "isotope": "17O", "quadrupole_coupling_size_MHz": 2.06, "highest_NQR_line_MHz": 0.602}}}, "ground_state": {"method": "r²SCAN", "program": "dft", "energy_above_hull_meV_per_atom": 0, "magnetic_order": "ferromagnetic"}, "notes_on_the_results": {"notes": ["The remaining notes are on the crystal's structure and ground state.", "Without a U, the gap in r²SCAN of a compound with moments on an open d shell can be several times too narrow.", "The ground state leaves out spin–orbit coupling, which is strong on Rh, and can change or remove the moments, and with them the order and any gap."]}, "run_times": {"this_property": ["r²SCAN single point with electric field gradients (16 atoms, 672 k-points, spin-polarised): 77 s on 16 vCPUs (Intel Xeon)."]}}